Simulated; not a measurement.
{"formula": "Zr2MnFe3", "space_group": "P6_3/mmc", "property": "orbital make-up of the electronic states", "method": {"name": "r²SCAN, with Löwdin's projections of the states", "program": "our DFT code", "known_error": "In our tests on 61 crystals, our DFT code and VASP agreed within 0.05 eV on a centre and 1 point on a share nine times in ten, but another choice of orbitals often changes a share by 10 to 60% of itself, and typically moves a centre by 0.1 eV, or by 0.3 for an early metal's d and 0.7 for a metal's p."}, "notes": ["Our DFT code projects the states on free atoms' orbitals, made orthogonal by Löwdin's method, and our own script averages over energy, so counts and shares are approximate.", "A shell's centre is the mean energy of the middle 80% of its filled states, over all its element's atoms, and its marks are the means around their 10% and 90% points. Its count includes its share of the bonds, so a formally empty shell has one too.", "Energies are from the Fermi level, and states are counted down to −12 eV, or −17 for Zr 4d. A shell may have gaps between its marks, so its centre is a mean and needn't be a level. Weight in a distant band can pull a mark far out, and the centre too.", "Densities of states are of both spins, and are converged to about 5%, except beside narrow peaks and in dips. Those at the Fermi level are averaged over about 0.1 eV, so beside a steep edge they take in its tail.", "The rest of the states lies in shells that aren't named, such as most elements' outer s, or in no orbital, as between the atoms. Most metals' empty p shells aren't projected on, so their neighbours' counts and shares take in part of that weight.", "The remaining notes are on the crystal's structure and ground state.", "r²SCAN puts the magnetic metals Cr, Fe and Co too low in energy beside many of their compounds, so one that has been made can seem unstable, most of all where that element is among its competing phases.", "r²SCAN can give a metal moments that are too large, or that the real one lacks, and can choose the wrong order."], "caution": "The crystal's structure or ground state is in some doubt; see the notes after the results.", "values": {"filled_shells": {"Zr 4d": {"electrons_per_atom": 3.2, "centre_eV": -2.03, "lower_mark_eV": -4.1, "upper_mark_eV": -0.6}, "Mn 3d": {"electrons_per_atom": 5.8, "centre_eV": -2.08, "lower_mark_eV": -3.7, "upper_mark_eV": -0.6}, "Fe 3d": {"electrons_per_atom": 6.8, "centre_eV": -2.25, "lower_mark_eV": -3.9, "upper_mark_eV": -0.7}}, "states_at_the_fermi_level_per_eV_per_atom": 0.38, "mean_states_per_eV_per_atom_in_ranges_from_the_fermi_level": {"−1.5 to 0 eV": 1.45, "−0.3 to 0 eV": 0.64, "0 to 0.3 eV": 0.35, "0 to 1.5 eV": 0.86}, "shares_at_the_fermi_level_percent": {"Fe 3d": 36, "Zr 4d": 25, "Mn 3d": 16, "the rest": 24}, "states_at_the_fermi_level_per_eV_per_atom_of_its_element": {"Zr 4d": 0.28, "Mn 3d": 0.37, "Fe 3d": 0.27}}, "structure": {"cell": {"a": 5.009, "c": 8.428}, "sites": [["Zr", "4f", "1/3", "2/3", 0.064], ["Mn", "2a", 0, 0, 0], ["Fe", "6h", 0.8326, 0.6652, 0.25]], "relaxed_in": "r²SCAN", "starting_structure": "a calculated one from the Alexandria database"}, "ground_state": {"method": "r²SCAN", "program": "our DFT code", "energy_above_hull_meV_per_atom": 23, "magnetic_order": "ferrimagnetic"}, "notes_on_the_results": {"notes": ["Within 1.5 eV of the Fermi level the density of states, per eV and atom and averaged over about 0.1 eV, is highest (2.19) at −0.80 eV. It stays above half of that from −1.63 to −0.43 eV, which reaches beyond those 1.5 eV. Within 1.5 eV of the Fermi level it is lowest (0.33) at +0.10 eV.", "The remaining notes are on the crystal's structure and ground state.", "Another structure of this formula, one from the Materials Project in space group R-3m, lies 18 meV per atom below the crystal."]}, "run_times": {"this_property": ["Our DFT code, r²SCAN single point with density of states (12 atoms, 320 k-points, 1,800-point k-mesh for the density of states, spin-polarised): 35 s on 16 vCPUs (AMD EPYC)."]}}